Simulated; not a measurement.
{"formula": "GdNiGe2", "space_group": "Cmcm", "property": "phonon-limited electrical resistivity", "method": {"name": "Harmonic phonons and their coupling to each spin's electrons by linear response in PBEsol, without spin–orbit coupling, and then the Boltzmann equation with the spins held in the ground state's order, whose result our own script scales to the converged plasma energies", "program": "dft", "known_error": "It leaves out magnons and disorder of the spins, and in our tests it gave 0.24 to 0.79 times the measured resistivities of seven magnets that are ordered at 300 K, and Fe's current a polarisation of 21%, against 77% measured in a film (arXiv:2412.20531), but no crystal in those tests has f electrons among its bands."}, "notes": ["The mesh of phonons stands for a supercell 12 Å wide.", "The resistivity that is given without an axis is the inverse of the conductivity's mean over directions, any mean free path is a mean too, and each plasma energy a root mean square.", "Magnons and disorder of the spins are left out. They add to the resistivity and mix the two spins' currents, the more so the nearer the ordering temperature is, which isn't calculated here. PBEsol treats the f electrons of Gd as ordinary band electrons, which is wrong where they are nearly localised.", "A magnet's phonons are interpolated plainly, with no correction from the mesh for the Fermi surface, which can put λ a fifth or more off.", "These numbers are for spins that are held in order, which can itself make directions differ. If the real crystal orders only below 300 K, or not at all, then at 300 K its current isn't polarised, and any disordered moments may scatter more than the phonons do.", "It's in PBEsol since we don't run r²SCAN's linear response on magnets.", "The remaining notes are on the crystal's structure and ground state.", "r²SCAN can choose the wrong magnetic order in a metal."], "caution": "Some of these results are doubtful; see the notes after them.", "structure": {"cell": {"a": 4.134, "b": 16.656, "c": 4.143}, "sites": [["Gd", "4c", 0, 0.1085, 0.25], ["Ni", "4c", 0, 0.32, 0.25], ["Ge", "4c", 0, 0.4579, 0.25], ["Ge", "4c", 0, 0.7493, 0.25]], "relaxed_in": "r²SCAN", "starting_structure": "a calculated one from the Open Quantum Materials Database"}, "values": {"resistivity_300K_microohm_cm": 28, "resistivity_by_axis_300K_microohm_cm": {"a": 22, "b": 53, "c": 23}, "current_weighted_mean_free_path_300K_nm": 6.0, "size_of_the_currents_spin_polarisation_percent": 0, "carriers_by_spin": {"each": {"plasma_energy_eV": 2.9, "states_at_fermi_level_per_eV_per_atom": 0.23, "electron_phonon_coupling_lambda": 0.39, "transport_electron_phonon_coupling": 0.39}}}, "ground_state": {"method": "r²SCAN", "program": "dft", "energy_above_hull_meV_per_atom": 0, "magnetic_order": "antiferromagnetic"}, "notes_on_the_results": {"notes": ["The values aren't for the structure given, but for the one to which it relaxes again in PBEsol, where its volume is 2.1% smaller. The moments within its atoms' spheres are 2% below the ground state's.", "The two spins conduct alike along every direction, so the current isn't polarised.", "Any mean free path isn't scaled to the converged plasma energies, and its convergence wasn't checked. With an eighth of the points on the mesh for the Fermi surface, the resistivity differs by up to 3%. For any spin that carries much of the current, the full mesh's density of states is within 3% of the converged one. The phonons' own mesh wasn't refined. The phonons were calculated directly at none of the wavevectors that would double the primitive cell, so an instability there could be missed.", "The remaining notes are on the crystal's structure and ground state.", "Learned potentials relaxed some other structures of this formula and put them higher, and DFT didn't calculate them, so one may still be lower."]}, "run_times": {"this_property": ["PBEsol single point, 2 runs (8 atoms, spin-polarised): 13 s (72 k-points) and 42 s (576 k-points) on 4 vCPUs (AMD EPYC).", "PBEsol relaxation (8 atoms, 270 k-points, spin-polarised, 5 steps): 20 s on 16 vCPUs (AMD EPYC).", "PBEsol DFPT electron–phonon coupling with its ground state and Boltzmann resistivity (8 atoms, 405 k-points, 15-point q-mesh, 7,680-point fine k- and q-mesh, spin-polarised): 2.7 h on 60 vCPUs (Intel Xeon).", "Together these used 159 vCPU-hours."]}}